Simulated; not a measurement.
{"formula": "PaGeS4", "space_group": "I4_1/amd", "property": "band gap", "method": {"name": "HSE06, without phonons or spin–orbit coupling, but for the values that name the coupling", "program": "dft", "known_error": "In our tests HSE06 closed several narrow gaps, of up to 0.3 eV, and an optical one of 0.75 eV. A zero can also be false where the real crystal has a lower symmetry."}, "notes": ["The calculation keeps the crystal's symmetry, so it could miss a gap that needs orbitals or charges to order, or atoms to pair.", "The remaining notes are on the crystal's structure and ground state.", "Few compounds of Pa have been made, so a missing competing phase is likelier than usual."], "values": {"band_gap_eV": 0.0, "band_gap_with_spin_orbit_eV": 0.0}, "structure": {"origin_choice": 2, "cell": {"a": 8.621, "c": 7.934}, "sites": [["Pa", "4a", 0, 0.75, 0.125], ["Ge", "4b", 0, 0.25, 0.375], ["S", "16h", 0, 0.0671, 0.1679]], "relaxed_in": "r²SCAN", "starting_structure": "a calculated one from the Alexandria database"}, "ground_state": {"method": "r²SCAN", "program": "dft", "energy_above_hull_meV_per_atom": 79, "band_gap_eV": 0.0, "band_gap_with_spin_orbit_eV": 0.0, "magnetic_order": "none"}, "notes_on_the_results": {"notes": ["The valence and conduction bands overlap, by at least 0.36 eV.", "When HSE06 is made self-consistent with spin–orbit coupling, any gap is still under 0.05 eV.", "The remaining notes are on the crystal's structure and ground state.", "Spin–orbit coupling takes the ground state's density of states at the Fermi level from 0.17 to 0.21 per eV per atom."]}, "run_times": {"this_property": ["HSE06 single point with band energies (12 atoms, 4×4×4 k-mesh, bands at 6 k-points): 97 s on 16 vCPUs (AMD EPYC).", "HSE06 single point (12 atoms, 4×4×4 k-mesh): 43 s on 16 vCPUs (Intel Xeon).", "HSE06+SOC single point (12 atoms, 4×4×4 k-mesh): 5.1 min on 16 vCPUs (AMD EPYC).", "Together these used 2.0 vCPU-hours."]}}